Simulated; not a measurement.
{"formula": "K2Ca2BiSb", "space_group": "P4mm", "property": "refractive index and optical absorption", "method": {"name": "r²SCAN+rVV10 by independent particles, moved to HSE06's gap, without excitons, local fields, phonons or spin–orbit coupling", "program": "dft", "known_error": "In our tests on 54 crystals with direct gaps over 1.2 eV, it missed the refractive index measured below the gap by 3% on average, while Abbe numbers were about a quarter too high, and absorption near the edge was often only half the measured."}, "notes": ["If p, d or f levels of Bi and Sb form a band edge, spin–orbit coupling mixes them, which can shrink the spread between polarisations.", "The onsets share the error of HSE06's gap. In our tests on 56 compounds of Tl, Pb or Bi, HSE06 without spin–orbit coupling missed the measured gap by 0.5 eV on average, and was usually too wide.", "The remaining notes are on the crystal's structure and ground state.", "Without spin–orbit coupling, the gap in r²SCAN+rVV10 of a compound of Pb, Bi or Po can be far wider than the real one, as it is in PbTe and Bi₂Te₃.", "With spin–orbit coupling a gap in r²SCAN+rVV10 is usually too narrow, so it needn't be nearer the real one than the gap without."], "caution": "Some of these results are doubtful; see the notes after them.", "structure": {"cell": {"a": 5.323, "c": 8.295}, "sites": [["K", "1a", 0, 0, 0], ["K", "1b", 0.5, 0.5, 0.2683], ["Ca", "2c", 0.5, 0, 0.6391], ["Bi", "1a", 0, 0, 0.4261], ["Sb", "1b", 0.5, 0.5, 0.8418]], "relaxed_in": "r²SCAN+rVV10", "starting_structure": "a calculated one from the Open Quantum Materials Database"}, "values": {"refractive_index_at_long_wavelengths": 2.55, "electronic_permittivity": 6.5, "refractive_index_at_589_nm": 3.24, "refractive_index_at_589_nm_by_polarisation": {"across c": 3.2, "along c": 3.3}, "birefringence_at_long_wavelengths": 0.038, "birefringence_at_589_nm": 0.104, "abbe_number": null, "onset_of_direct_absorption_at_1_per_μm_eV": 2.01, "onset_above_band_gap_eV": 0.16, "onset_of_direct_absorption_at_10_per_μm_eV": 2.4, "direct_absorption_at_589_nm_per_μm": 2.4, "efficiency_of_an_ideal_solar_cell_0.5_μm_thick_by_direct_absorption_percent": 20.6}, "ground_state": {"method": "r²SCAN+rVV10", "program": "dft", "energy_above_hull_meV_per_atom": 11, "magnetic_order": "none"}, "notes_on_the_results": {"notes": ["Every transition is moved up by 0.10 eV, which makes the least direct gap 1.95 eV, as in HSE06. The band gap in HSE06 is 1.84 eV, and without phonons nothing is absorbed between the two.", "The transition across r²SCAN+rVV10's least direct gap, at Γ, is allowed: its Kane energy 2|p|²/m is 3.47 eV, as a mean over polarisations (5.2 across c and 0.00 along c). That is summed over the 2 transitions within about 0.03 eV of the lowest.", "Some polarisation reaches 1 per μm at 1.98 eV, and at 2.08 eV all of them do, a spread of 0.11 eV. By axis, it is first reached at 1.98 eV across c and 2.08 eV along c.", "Up to 9 eV, the mean ε₂, smoothed by 0.1 eV, has peaks of 14 at 3.4 eV, 2.6 at 7.0 eV and 2.1 at 8.2 eV.", "Light of 589 nm lies above the direct gap, so the index there is the real part of a complex one, which we haven't tested and which can change fast with the wavelength. The mean index rises by 0.5164 from 656 to 486 nm, for an Abbe number of 4.3, which doesn't count, since the crystal absorbs at or near those wavelengths.", "Sunlight (AM1.5G) offers 18.4 mA/cm² above the band gap of 1.84 eV, of which a film 500 nm thick on a mirror, with no reflection at its front, absorbs 14.5 by direct transitions. With only the radiative loss of a perfect absorber with that gap, a film's efficiency would be 20.6%.", "Spin–orbit coupling, which is left out, narrows the least direct gap by 0.45 eV, and may move the onsets by as much. The absorption at 589 nm could then be much stronger. A solar cell's efficiency could be far from this one."]}, "run_times": {"this_property": ["HSE06 single point with band energies (6 atoms, 75 k-points, bands at 6 k-points): 39 s on 16 vCPUs (AMD EPYC).", "r²SCAN+rVV10 single point with independent-particle optics (6 atoms, 72 k-points, 84 bands, k·p interpolation between the k-points): 32 s on 4 vCPUs (AMD EPYC).", "r²SCAN+rVV10 single point with independent-particle optics (6 atoms, 72 k-points, 1 k-point for the optics, 24 empty bands): 30 s on 4 vCPUs (Intel Xeon).", "Together these used 15 vCPU-minutes."]}}